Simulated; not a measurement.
{"series": "Selective deposition: a molecule's loss from a layer of IMe [1,3-dimethylimidazol-2-ylidene] on each surface, by H₂ [hydrogen]", "what_changes": "the surface", "about": "These values are gathered from the members' own records, and the series may have further members that aren't given here. A pair of members is compared in the methods that have both. The methods disagree on it if two put it in opposite orders, each by more than any stated margin, and it's otherwise too close to tell if one is within that margin. Signs are counted likewise. A percentage is null where the mean size is within the margin. Agreement between methods doesn't show that they're right.", "quantities": [{"quantity": "the energy of the fastest reaction's top, from the reactants, in eV", "methods_and_checks": ["Each member is the first loss from one small, full layer, of a molecule from its better-held half (or of the nearest pairs, for a disulfide). A molecule's going back as it came is left out of the losses by heat. Which sorts were searched depends on what lies near those molecules, such as a proton of the face's, so a difference between members may be their packings' doing. A lower path, or another reaction altogether, may exist. Plane-wave PAW DFT on slabs in the DFT code. Learned potentials proposed the structures, r²SCAN+rVV10 converged them, and any other method is a single point on those. Energies have no zero-point terms. The fastest of the searched reactions is taken for each member, by transition-state theory at 250 °C and 10 Pa, so its sort can change along the series. No rate can exceed the gas's collisions with a site. A star marks what is bound to the surface, and an amorphous face is one small patch, whose sites may not be typical. A product can fall back until its by-product leaves, or until a further step uses it up, which is assumed to take a second. An H atom that splits off an arriving molecule on a metal is assumed not to return. This method's transition states missed our check against measurements: r²SCAN+rVV10 put 18 of 19, mostly of small molecules on silicon and metals, lower against the gas than experiments do, and was off by 0.38 eV on average (76% of their mean size, or 3.7 decades in a rate at 250 °C), and rev-vdW-DF2 by 0.30 eV (59%). A second check judged r²SCAN+rVV10's mean errors by pass marks that we fixed beforehand. Its measurements are mostly of small molecules, and its desorptions mostly of weakly bound ones, near 200 K. The 55 free-energy barriers to desorption from metals were 22% off, mostly too high, which passes, but is no better than guessing one value for all (rev-vdW-DF2 was 30% off, mostly too low, and misses). Without Au and Ag r²SCAN+rVV10's error is 32%, which would miss. The 31 on bare oxides and graphite were 18% off, which passes (rev-vdW-DF2 was 29% off, and misses). The 20 prefactors of desorption were 1.5 decades off, mostly too high, which only just passes, but is no better than guessing one value for all. The 16 free-energy barriers to a first reaction on metals were 26% off, mostly too low, which misses (rev-vdW-DF2 was 26% off, mostly too low, and misses). The 14 free-energy barriers to a layer's decomposition on metals were 51% off, mostly too high, which misses, and is no better than guessing one value for all (rev-vdW-DF2 was 50% off, and misses). The worst was four times too high, in a perfect layer that left its fragments no free site, and 3 more layers gave no value. The 10 chances that a precursor reacts at a collision were 4.2 decades off, too high in 8, which misses, and is no better than guessing one value for all (rev-vdW-DF2 was 4.0 decades off, too high in 8, and misses). About half of those references are our estimates from the dose that saturates a face, whereas the calculation is for its best site. The 12 chances that H₂ or CH₄ reacts at a collision with a metal were 1.6 decades off, too high in 12, which passes (rev-vdW-DF2 was 1.0 decades off, too high in 10, and passes). The 43 full layers' densities were 27% off, which misses. On metals the outcome was right for 42 of 43 molecules that react on heating, and 18 of 27 that leave whole, which misses. Another 5 of its slowest cases hadn't ended. No rate was checked for a precursor of Mo, Ru or Hf, on a native oxide, or for any precursor on a layer. These are calculated steps on ideal slabs, and no forecast of whether or where a film grows, even where the methods agree. A rule that we built on such steps called 22 of 50 published cases of selective deposition rightly (44%), where always saying “no selectivity” gets 25."], "members": [{"member": "bare Cu(111)", "note": "C₅H₇N₂* + H₂ → IMe + H*. A stretch of its way has no located saddle, and a higher one may lie there. Its cell is the wider one. The layer is crowded, in that its weakest molecule gains 0.6 eV less than a lone one in r²SCAN+rVV10. Any one molecule's loss can relieve that, so a fast loss may only thin the layer. ", "r²SCAN+rVV10": 0.7, "rev-vdW-DF2": 0.89, "optB88-vdW": 1.0}, {"member": "bare TiN(100)", "note": "C₅H₇N₂* + H₂ → IMe + H*. A stretch of its way has no located saddle, and a higher one may lie there. In r²SCAN+rVV10 its products lie 1.08 eV above that top, which can matter more to its rate. Its cell is the wider one. ", "r²SCAN+rVV10": 0.84, "rev-vdW-DF2": 0.85, "optB88-vdW": 0.9}]}, {"quantity": "the fastest reaction's barrier from the bound molecule, in eV", "methods_and_checks": ["Each member is the first loss from one small, full layer, of a molecule from its better-held half (or of the nearest pairs, for a disulfide). A molecule's going back as it came is left out of the losses by heat. Which sorts were searched depends on what lies near those molecules, such as a proton of the face's, so a difference between members may be their packings' doing. A lower path, or another reaction altogether, may exist. Plane-wave PAW DFT on slabs in the DFT code. Learned potentials proposed the structures, r²SCAN+rVV10 converged them, and any other method is a single point on those. Energies have no zero-point terms. The fastest of the searched reactions is taken for each member, by transition-state theory at 250 °C and 10 Pa, so its sort can change along the series. No rate can exceed the gas's collisions with a site. A star marks what is bound to the surface, and an amorphous face is one small patch, whose sites may not be typical. A product can fall back until its by-product leaves, or until a further step uses it up, which is assumed to take a second. An H atom that splits off an arriving molecule on a metal is assumed not to return. This method's transition states missed our check against measurements: r²SCAN+rVV10 put 18 of 19, mostly of small molecules on silicon and metals, lower against the gas than experiments do, and was off by 0.38 eV on average (76% of their mean size, or 3.7 decades in a rate at 250 °C), and rev-vdW-DF2 by 0.30 eV (59%). A second check judged r²SCAN+rVV10's mean errors by pass marks that we fixed beforehand. Its measurements are mostly of small molecules, and its desorptions mostly of weakly bound ones, near 200 K. The 55 free-energy barriers to desorption from metals were 22% off, mostly too high, which passes, but is no better than guessing one value for all (rev-vdW-DF2 was 30% off, mostly too low, and misses). Without Au and Ag r²SCAN+rVV10's error is 32%, which would miss. The 31 on bare oxides and graphite were 18% off, which passes (rev-vdW-DF2 was 29% off, and misses). The 20 prefactors of desorption were 1.5 decades off, mostly too high, which only just passes, but is no better than guessing one value for all. The 16 free-energy barriers to a first reaction on metals were 26% off, mostly too low, which misses (rev-vdW-DF2 was 26% off, mostly too low, and misses). The 14 free-energy barriers to a layer's decomposition on metals were 51% off, mostly too high, which misses, and is no better than guessing one value for all (rev-vdW-DF2 was 50% off, and misses). The worst was four times too high, in a perfect layer that left its fragments no free site, and 3 more layers gave no value. The 10 chances that a precursor reacts at a collision were 4.2 decades off, too high in 8, which misses, and is no better than guessing one value for all (rev-vdW-DF2 was 4.0 decades off, too high in 8, and misses). About half of those references are our estimates from the dose that saturates a face, whereas the calculation is for its best site. The 12 chances that H₂ or CH₄ reacts at a collision with a metal were 1.6 decades off, too high in 12, which passes (rev-vdW-DF2 was 1.0 decades off, too high in 10, and passes). The 43 full layers' densities were 27% off, which misses. On metals the outcome was right for 42 of 43 molecules that react on heating, and 18 of 27 that leave whole, which misses. Another 5 of its slowest cases hadn't ended. No rate was checked for a precursor of Mo, Ru or Hf, on a native oxide, or for any precursor on a layer. These are calculated steps on ideal slabs, and no forecast of whether or where a film grows, even where the methods agree. A rule that we built on such steps called 22 of 50 published cases of selective deposition rightly (44%), where always saying “no selectivity” gets 25."], "members": [{"member": "bare Cu(111)", "note": "C₅H₇N₂* + H₂ → IMe + H*. A stretch of its way has no located saddle, and a higher one may lie there. Its cell is the wider one. The layer is crowded, in that its weakest molecule gains 0.6 eV less than a lone one in r²SCAN+rVV10. Any one molecule's loss can relieve that, so a fast loss may only thin the layer. ", "r²SCAN+rVV10": 0.76, "rev-vdW-DF2": 0.95, "optB88-vdW": 1.09}, {"member": "bare TiN(100)", "note": "C₅H₇N₂* + H₂ → IMe + H*. A stretch of its way has no located saddle, and a higher one may lie there. In r²SCAN+rVV10 its products lie 1.08 eV above that top, which can matter more to its rate. Its cell is the wider one. ", "r²SCAN+rVV10": 0.91, "rev-vdW-DF2": 0.93, "optB88-vdW": 1.01}]}, {"quantity": "the fastest reaction's effective free-energy barrier G at 250 °C and 10 Pa, in eV, such that its rate for a site is (kT/h) exp(−G/kT)", "methods_and_checks": ["Each member is the first loss from one small, full layer, of a molecule from its better-held half (or of the nearest pairs, for a disulfide). A molecule's going back as it came is left out of the losses by heat. Which sorts were searched depends on what lies near those molecules, such as a proton of the face's, so a difference between members may be their packings' doing. A lower path, or another reaction altogether, may exist. Plane-wave PAW DFT on slabs in the DFT code. Learned potentials proposed the structures, r²SCAN+rVV10 converged them, and any other method is a single point on those. Energies have no zero-point terms. The fastest of the searched reactions is taken for each member, by transition-state theory at 250 °C and 10 Pa, so its sort can change along the series. No rate can exceed the gas's collisions with a site. A star marks what is bound to the surface, and an amorphous face is one small patch, whose sites may not be typical. A product can fall back until its by-product leaves, or until a further step uses it up, which is assumed to take a second. An H atom that splits off an arriving molecule on a metal is assumed not to return. This method's transition states missed our check against measurements: r²SCAN+rVV10 put 18 of 19, mostly of small molecules on silicon and metals, lower against the gas than experiments do, and was off by 0.38 eV on average (76% of their mean size, or 3.7 decades in a rate at 250 °C), and rev-vdW-DF2 by 0.30 eV (59%). A second check judged r²SCAN+rVV10's mean errors by pass marks that we fixed beforehand. Its measurements are mostly of small molecules, and its desorptions mostly of weakly bound ones, near 200 K. The 55 free-energy barriers to desorption from metals were 22% off, mostly too high, which passes, but is no better than guessing one value for all (rev-vdW-DF2 was 30% off, mostly too low, and misses). Without Au and Ag r²SCAN+rVV10's error is 32%, which would miss. The 31 on bare oxides and graphite were 18% off, which passes (rev-vdW-DF2 was 29% off, and misses). The 20 prefactors of desorption were 1.5 decades off, mostly too high, which only just passes, but is no better than guessing one value for all. The 16 free-energy barriers to a first reaction on metals were 26% off, mostly too low, which misses (rev-vdW-DF2 was 26% off, mostly too low, and misses). The 14 free-energy barriers to a layer's decomposition on metals were 51% off, mostly too high, which misses, and is no better than guessing one value for all (rev-vdW-DF2 was 50% off, and misses). The worst was four times too high, in a perfect layer that left its fragments no free site, and 3 more layers gave no value. The 10 chances that a precursor reacts at a collision were 4.2 decades off, too high in 8, which misses, and is no better than guessing one value for all (rev-vdW-DF2 was 4.0 decades off, too high in 8, and misses). About half of those references are our estimates from the dose that saturates a face, whereas the calculation is for its best site. The 12 chances that H₂ or CH₄ reacts at a collision with a metal were 1.6 decades off, too high in 12, which passes (rev-vdW-DF2 was 1.0 decades off, too high in 10, and passes). The 43 full layers' densities were 27% off, which misses. On metals the outcome was right for 42 of 43 molecules that react on heating, and 18 of 27 that leave whole, which misses. Another 5 of its slowest cases hadn't ended. No rate was checked for a precursor of Mo, Ru or Hf, on a native oxide, or for any precursor on a layer. These are calculated steps on ideal slabs, and no forecast of whether or where a film grows, even where the methods agree. A rule that we built on such steps called 22 of 50 published cases of selective deposition rightly (44%), where always saying “no selectivity” gets 25."], "members": [{"member": "bare Cu(111)", "note": "C₅H₇N₂* + H₂ → IMe + H*. A stretch of its way has no located saddle, and a higher one may lie there. In r²SCAN+rVV10 that rate is 10^-3.4 s⁻¹. Its cell is the wider one. The layer is crowded, in that its weakest molecule gains 0.6 eV less than a lone one in r²SCAN+rVV10. Any one molecule's loss can relieve that, so a fast loss may only thin the layer. ", "r²SCAN+rVV10": 1.7, "rev-vdW-DF2": 1.89, "optB88-vdW": 2.0}, {"member": "bare TiN(100)", "note": "C₅H₇N₂* + H₂ → IMe + H*. A stretch of its way has no located saddle, and a higher one may lie there. In r²SCAN+rVV10 its products lie 1.08 eV above that top, which can matter more to its rate. In r²SCAN+rVV10 that rate is 10^-9.8 s⁻¹. Its cell is the wider one. ", "r²SCAN+rVV10": 2.37, "rev-vdW-DF2": 2.19, "optB88-vdW": 2.43}]}]}